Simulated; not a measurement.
{"subject": "Diffusion of one Co adatom on two layers of pseudomorphic Zn on Cu(100)", "series": ["Adatoms on two layers of pseudomorphic Zn on Cu(100), in which the adatom changes", "Co adatoms on Cu(100), with a pseudomorphic cap beneath them, in which the cap changes"], "substrate": "The cell has Cu₆₄Zn₃₂ and one adatom, in 10.07 × 10.07 Å at 90°, and is 24.4 Å high. It was cut from the fcc crystal (a = 3.561 Å in r²SCAN+rVV10), with close-packed rows along x, and its lowest 32 atoms are held. The added element's arrangement is a chosen model, begun on the sites that continue the metal's own stacking, and wasn't compared with others, such as mixed, clustered or misfitted ones. The clean slab was relaxed in each semilocal method, also from one random shake, after which it distorted by up to 0.46 Å in r²SCAN+rVV10 (which lowers the cell by 0.77 eV). Each method keeps its own lowest structure, and the others' began from r²SCAN+rVV10's. No other reconstruction was tried, whatever the real face does.", "method": {"r²SCAN+rVV10": "Plane-wave PAW in the DFT code, with a cutoff of 510 eV (the middle of a smooth one), 3 × 3 k-points centred on Γ, Gaussian smearing of 0.15 eV extrapolated to zero, and a dipole correction. Spin is collinear, with a free moment. Each site and saddle is converged to 0.03 eV/Å on DFT's own forces, and each saddle's DFT curvature along its path is negative or nearly zero, unless a doubt says otherwise. Forces had an SCF tolerance of 1e-6 eV an atom, which is looser than the default. Each energy had the default, and the program's search for lower electronic states.", "PBEsol": "Converged in the same way at its own lattice constant (+0.1%), with a cutoff of 420 eV. r²SCAN+rVV10's points didn't give its barriers, so it had a search of its own, from those paths.", "RPBE": "Converged in the same way at its own lattice constant (+3.2%), with a cutoff of 420 eV. r²SCAN+rVV10's points didn't give its barriers, so it had a search of its own, from those paths.", "search": "The learned potential PET-OMat-S v1.0.0 and then PET-OMAD-S v1.0.0, corrected to this case's 262 r²SCAN+rVV10 points, proposed the structures. From 9 unlike places it found 9 sites and traced 104 paths between sites, and 6 exchanges with one surface atom, of which DFT followed the lowest if it came within about 0.6 eV of the hops. Every energy here is DFT's, but which sites a saddle joins, and the stability of each point in other directions, rest on that corrected potential.", "left_out": "The energies have no zero-point or thermal part, and no spin–orbit coupling. The cell is neutral, and the surface has no defects but those named."}, "known_errors": ["No measurement on a strained, capped, alloyed or partly covered metal was compared. Against 87 measured barriers on flat faces, mostly of metals, r²SCAN+rVV10's median error is 26% (0.08 eV), more often too high than too low, which misses our mark of 20%. Between cases that share an adatom or a substrate and differ by over 0.1 eV, it has the right order in 169 of 186 pairs, with a mean error of 47% of the mean difference. The measurements have errors too, and those of different laboratories sometimes differ severalfold. On the 67 that all three have, the median errors are 25% in r²SCAN+rVV10, 26% in PBEsol and 19% in RPBE.", "Against 26 measured adsorption energies of metal atoms, nearly all on metals, r²SCAN+rVV10's median error is 26% (0.53 eV; always guessing the measured median gives 15%), and it binds too strongly in 21. That misses our mark of 10%.", "A harder search from other starts, begun on another potential, was made for 24 random cases of this sort. It changed none of 31 barriers by over 0.03 eV, and 2 more had a value in only one of the searches. Rearranged structures are only met by chance, and it met one over 0.1 eV below the usual search's lowest in 1 of those cases. In one its lowest site was 1.6 eV (20%) higher.", "In 15 random cases on flat metals, two more layers with a finer k-mesh and more vacuum changed barriers by a mean of 0.01 eV (2% of their mean size) and at most 0.03 eV, and adsorption energies by a mean of 0.04 eV (1% or less of their mean size) and at most 0.14 eV. In 1 case the larger cell gave no barrier. In one more the two cells' lowest sites were unlike structures, 2.8 eV apart.", "In 11 random cases on flat metals, a wider cell changed barriers by a mean of 0.01 eV (3% of their mean size) and at most 0.07 eV, and adsorption energies by a mean of 0.04 eV (1% of their mean size) and at most 0.11 eV. In one more the two cells' lowest sites were unlike structures, 1.1 eV apart."], "meanings": "An adsorption energy is from the clean slab and the free atom, and is negative where the atom binds. A barrier for hopping is the highest saddle on the lowest route that was found from the adatom's lowest site to a copy of it, less that site's energy. A structure counts as rearranged, and not as a site, if an atom of the slab has left its place, or if the adatom lies over 2 Å below where it would touch the slab from above (by covalent radii). In an exchange the adatom takes a surface atom's place, and that atom becomes the adatom. Its barrier also counts from the lowest site.", "doubts": ["Some of these results are doubtful; see the notes after them."], "energies_eV": {"barrier for exchange with a surface atom": {"PBEsol": 0.023, "RPBE": 0.006}}, "not_found": ["The barrier for hopping in the easiest direction isn't given in r²SCAN+rVV10, as r²SCAN+rVV10's lowest route is at its top mostly a shift of the whole reconstructed layer, and not a move of the adatom. That route's top lies 0.25 eV above the site.", "The barrier for hopping in the easiest direction isn't given in PBEsol, as PBEsol's lowest route is at its top mostly a shift of the whole reconstructed layer, and not a move of the adatom. That route's top lies 0.38 eV above the site.", "The barrier for hopping in the easiest direction isn't given in RPBE, as RPBE's lowest route runs below the site from which it starts, by 0.13 eV on the corrected potential, so the atom may be trapped on the way. That route's top lies 0.17 eV above the site.", "r²SCAN+rVV10 has no barrier for exchange with a surface atom, as it didn't converge on a saddle at the top of the path.", "The adsorption energy isn't given in r²SCAN+rVV10, PBEsol and RPBE, as the adatom seems to set off a change of the whole top layer, which the clean slab lacks.", "The adsorption energy in the rearranged structure isn't given in r²SCAN+rVV10, as the adatom seems to set off a change of the whole top layer, which the clean slab lacks."], "sites_and_saddles_in_r²SCAN+rVV10": {"lowest site": {"nearest_neighbours_A": "1 Zn at 2.31, 1 Zn at 2.40, 1 Zn at 2.41, 1 Zn at 2.70, 1 Zn at 2.71", "height_over_the_clean_slab's_outermost_atom_A": 1.3, "most_displaced_atom_of_the_slab": "Zn, by 1.34 Å, with its neighbours 1 Zn at 2.48, 1 Zn at 2.53, 2 Cu at 2.55, 1 Zn at 2.65, 1 Zn at 2.66, 1 Zn at 2.67, 1 Zn at 2.73, 1 Zn at 2.78, 1 Zn at 2.80, 1 Zn at 2.83 Å", "adatom's_Bader_charge_e": 0.04, "adatom's_Hirshfeld_moment_muB": 2.0, "cell's_moment_muB": 2.15, "atoms_around_the_adatom_A": "Co 0.00 0.00 0.00; Zn 0.01 -1.92 -1.28; Zn -1.30 1.65 -1.17; Zn 1.31 1.66 -1.16; Zn 2.42 -0.85 -0.87; Zn -2.41 -0.87 -0.87; Zn -1.24 -0.31 -3.20; Zn 1.24 -0.31 -3.20; Zn 0.01 3.85 -0.96; Zn 0.01 2.04 -3.52"}, "saddle of the hop, whose barrier isn't given": {"energy_over_the_lowest_site_eV": 0.249, "nearest_neighbours_A": "1 Zn at 2.32, 1 Zn at 2.40, 1 Zn at 2.41, 1 Zn at 2.60", "height_over_the_clean_slab's_outermost_atom_A": 1.25, "most_displaced_atom_of_the_slab": "Zn, by 0.96 Å, with its neighbours 1 Zn at 2.52, 1 Zn at 2.53, 1 Zn at 2.55, 2 Zn at 2.59, 1 Zn at 2.69, 1 Zn at 2.76 Å", "adatom's_Bader_charge_e": 0.04, "adatom's_Hirshfeld_moment_muB": 2.01, "cell's_moment_muB": 2.15, "adatom's_rough_share_of_the_motion_along_the_path": 0.02, "atoms_around_the_adatom_A": "Co 0.00 0.00 0.00; Zn 0.36 -1.89 -1.30; Zn 1.32 1.61 -1.20; Zn -1.31 1.61 -1.23; Zn -2.17 -1.00 -1.02; Zn 2.66 -0.81 -0.98; Zn -0.63 -0.28 -3.24; Zn 1.88 -0.04 -3.41; Zn -0.03 3.80 -0.92; Zn -0.04 2.20 -3.49"}, "end of the exchange": {"nearest_neighbours_A": "1 Zn at 2.37, 1 Zn at 2.47, 1 Zn at 2.48, 1 Zn at 2.50, 2 Zn at 2.56, 1 Zn at 2.57, 1 Zn at 2.60, 1 Zn at 2.62", "height_over_the_clean_slab's_outermost_atom_A": -0.41, "most_displaced_atom_of_the_slab": "Zn, by 1.92 Å, with its neighbours 1 Zn at 2.33, 1 Zn at 2.43, 1 Zn at 2.45, 1 Zn at 2.64, 1 Zn at 2.76 Å", "adatom's_Bader_charge_e": -0.17, "adatom's_Hirshfeld_moment_muB": 1.48, "cell's_moment_muB": 1.69, "atoms_around_the_adatom_A": "Co 0.00 0.00 0.00; Zn 1.15 -1.57 1.35; Zn -2.43 -0.23 0.36; Zn -1.25 1.04 -1.87; Zn 1.28 1.00 -1.90; Zn 1.27 2.14 0.56; Zn -1.24 2.17 0.58; Zn -1.20 -1.47 -1.74; Zn 1.29 -1.52 -1.67; Zn 2.61 0.00 0.23; Zn -1.03 -2.74 0.63; Cu 0.03 -0.27 -3.70; Zn 1.28 3.51 -1.90"}, "other site 1": {"energy_over_the_lowest_site_eV": 0.081, "nearest_neighbours_A": "2 Zn at 2.42, 2 Zn at 2.45", "height_over_the_clean_slab's_outermost_atom_A": 1.32, "most_displaced_atom_of_the_slab": "Zn, by 1.05 Å, with its neighbours 1 Zn at 2.50, 1 Zn at 2.54, 1 Zn at 2.59, 1 Zn at 2.60, 2 Zn at 2.64, 1 Zn at 2.83, 1 Zn at 2.84 Å", "adatom's_Bader_charge_e": 0.03, "adatom's_Hirshfeld_moment_muB": 2.08, "cell's_moment_muB": 2.1, "atoms_around_the_adatom_A": "Co 0.00 0.00 0.00; Zn 1.31 1.49 -1.39; Zn -1.30 1.50 -1.39; Zn -1.30 -1.49 -1.45; Zn 1.30 -1.49 -1.45; Zn 0.00 0.07 -3.44; Zn 0.00 -3.73 -1.07"}, "other site 2": {"energy_over_the_lowest_site_eV": 0.082, "nearest_neighbours_A": "2 Zn at 2.42, 2 Zn at 2.45", "height_over_the_clean_slab's_outermost_atom_A": 1.32, "most_displaced_atom_of_the_slab": "Zn, by 1.03 Å, with its neighbours 2 Zn at 2.50, 2 Zn at 2.64, 2 Zn at 2.65, 1 Zn at 2.83, 1 Zn at 2.84 Å", "adatom's_Bader_charge_e": 0.03, "adatom's_Hirshfeld_moment_muB": 2.08, "cell's_moment_muB": 2.1, "atoms_around_the_adatom_A": "Co 0.00 0.00 0.00; Zn -1.31 -1.49 -1.39; Zn 1.30 -1.50 -1.39; Zn -1.29 1.49 -1.45; Zn 1.30 1.48 -1.45; Zn 0.00 -0.07 -3.44; Zn 0.01 3.73 -1.07"}, "other site 3": {"energy_over_the_lowest_site_eV": 0.127, "nearest_neighbours_A": "1 Zn at 2.30, 2 Zn at 2.42, 1 Zn at 2.61, 1 Zn at 2.62", "height_over_the_clean_slab's_outermost_atom_A": 1.18, "most_displaced_atom_of_the_slab": "Zn, by 1.27 Å, with its neighbours 1 Co at 2.30, 2 Zn at 2.45, 2 Zn at 2.60 Å", "adatom's_Bader_charge_e": 0.02, "adatom's_Hirshfeld_moment_muB": 1.94, "cell's_moment_muB": 2.07, "atoms_around_the_adatom_A": "Co 0.00 0.00 0.00; Zn 0.01 -2.23 -0.57; Zn -1.30 1.50 -1.38; Zn 1.31 1.50 -1.38; Zn -2.27 -1.00 -0.82; Zn 2.28 -0.99 -0.81; Zn 0.00 -0.14 -3.17; Zn 0.00 3.69 -0.97; Zn -3.79 1.28 -1.26"}, "rearranged structure": {"energy_over_the_lowest_site_eV": -0.971, "nearest_neighbours_A": "1 Zn at 2.27, 2 Zn at 2.37, 2 Zn at 2.41, 2 Zn at 2.52, 2 Zn at 2.54", "height_over_the_clean_slab's_outermost_atom_A": -0.61, "most_displaced_atom_of_the_slab": "Zn, by 2.54 Å, with its neighbours 1 Co at 2.37, 1 Cu at 2.48, 1 Zn at 2.51, 2 Cu at 2.54, 1 Cu at 2.56, 1 Zn at 2.57, 1 Zn at 2.66, 1 Zn at 2.68, 1 Zn at 2.69 Å", "adatom's_Bader_charge_e": -0.43, "adatom's_Hirshfeld_moment_muB": 0.68, "cell's_moment_muB": 0.87, "atoms_around_the_adatom_A": "Co 0.00 0.00 0.00; Zn -1.65 0.02 1.56; Zn 1.07 -1.28 -1.68; Zn 1.07 1.28 -1.68; Zn 1.84 1.28 0.90; Zn 1.84 -1.28 0.89; Zn -0.55 -2.38 0.60; Zn -0.54 2.39 0.59; Zn -1.60 -1.24 -1.53; Zn -1.60 1.24 -1.53; Cu -0.24 0.00 -3.47; Zn -3.69 -1.32 1.14; Zn -3.71 1.33 1.15; Cu 2.33 0.00 -3.48"}}, "in_the_other_searches": {"PBEsol": {"lowest site": {"nearest_neighbours_A": "1 Zn at 2.26, 1 Zn at 2.34, 1 Zn at 2.35, 1 Zn at 2.51, 1 Zn at 2.52, 1 Zn at 2.64", "size_of_the_adatom's_moment_muB": 1.29}, "saddle of the easiest hop": {"place": "a fourfold hollow", "nearest_neighbours_A": "1 Zn at 2.34, 2 Zn at 2.35, 1 Zn at 2.37", "size_of_the_adatom's_moment_muB": 1.53}}, "RPBE": {"lowest site": {"nearest_neighbours_A": "1 Zn at 2.36, 2 Zn at 2.43, 1 Zn at 2.71, 1 Zn at 2.72", "size_of_the_adatom's_moment_muB": 1.81}, "saddle of the easiest hop": {"place": "a fourfold hollow", "nearest_neighbours_A": "2 Zn at 2.41, 2 Zn at 2.49", "size_of_the_adatom's_moment_muB": 1.82}}}, "clean_surface": {"work_function_eV": {"r²SCAN+rVV10": 4.56, "PBEsol": 4.51, "RPBE": 4.21}, "top_layer's_d_band_centre_from_the_Fermi_level_eV": {"r²SCAN+rVV10": {"Zn": -7.66}}}, "free_atom": {"moment_muB": {"r²SCAN+rVV10": 3.0, "PBEsol": 3.0, "RPBE": 3.0}}, "notes_on_the_results": {"doubts": ["The search in r²SCAN+rVV10 ended with a site or path that DFT hadn't converged and that might change a barrier.", "r²SCAN+rVV10 converged on a lower minimum than the one given, which the search's last paths don't include, so it may have missed a lower site.", "PBEsol converged on a lower minimum than the one given, which the search's last paths don't include, so it may have missed a lower site.", "RPBE converged on a lower minimum than the one given, which the search's last paths don't include, so it may have missed a lower site.", "The search met a structure in which the atom has gone beneath the surface, or displaced or reacted with its atoms, and which is 0.97 eV lower in r²SCAN+rVV10, 1.63 eV lower in PBEsol and 1.70 eV lower in RPBE. So any barriers are those of a metastable adatom, and the barrier to that structure, which wasn't calculated, may be lower.", "In r²SCAN+rVV10 and PBEsol a path between sites that is lower than the hop leads down into a rearranged structure, on the corrected potential. It wasn't counted as a hop, so the atom may well sink or react before it hops, and no rates are given.", "At the lowest site one of the slab's atoms has moved by 1.3 Å, so the adatom is partly embedded or the surface has buckled under it.", "At the lowest site an atom far from the adatom has moved by 0.7 Å, so its energy probably depends on the cell's size.", "At the saddle of the hop an atom far from the adatom has moved by 0.9 Å, so its energy probably depends on the cell's size.", "At the rearranged structure an atom far from the adatom has moved by 1.3 Å, so its energy probably depends on the cell's size."]}, "run_times": ["r²SCAN+rVV10 relaxation of a bulk metal in the DFT code (1 atoms): 8 s on 8 vCPUs (AMD EPYC).", "r²SCAN+rVV10 relaxation of a clean slab (96 atoms): 544 s on 16 vCPUs (AMD EPYC).", "search for sites and paths on the learned potential PET-OMat-S v1.0.0 (97 atoms): 370 s on 8 vCPUs (AMD EPYC).", "r²SCAN+rVV10 single points that steer the search in the DFT code, 21 runs (97 atoms): 365 to 1,632 s each on 16 vCPUs (AMD EPYC, AMD EPYC 9755, Intel Xeon, Intel Xeon 6975P-C).", "search for sites and paths on the learned potential PET-OMAD-S v1.0.0, corrected to the DFT points so far (97 atoms): 4,541 s on 8 vCPUs (AMD EPYC).", "search for sites and paths on the learned potential PET-OMAD-S v1.0.0, corrected to the DFT points so far, 24 runs (97 atoms): 1,544 to 7,713 s each on 16 vCPUs (AMD EPYC, Intel Xeon).", "r²SCAN+rVV10 points that settle a minimum, and its search for lower states, in the DFT code, 6 runs (97 atoms): 1,339 to 2,454 s each on 16 vCPUs (AMD EPYC, Intel Xeon).", "r²SCAN+rVV10 points that settle a saddle, and its search for lower states, in the DFT code, 9 runs (97 atoms): 1,669 to 13,298 s each on 16 vCPUs (AMD EPYC, Intel Xeon).", "r²SCAN+rVV10 single points that steer the search in the DFT code, 14 runs (97 atoms): 17 to 35 s each on one H100.", "r²SCAN+rVV10 points that settle a minimum, and its search for lower states, in the DFT code, 10 runs (97 atoms): 44 to 89 s each on one H100.", "r²SCAN+rVV10 points that settle a saddle, and its search for lower states, in the DFT code, 25 runs (97 atoms): 63 to 186 s each on one H100.", "r²SCAN+rVV10 single point of a clean slab, with the search for lower states, in the DFT code (96 atoms): 909 s on 16 vCPUs (AMD EPYC).", "r²SCAN+rVV10 states of a free atom in the DFT code (1 atoms): 152 s on 8 vCPUs (AMD EPYC).", "PBEsol relaxation of a bulk metal in the DFT code (1 atoms): 7 s on 8 vCPUs (AMD EPYC).", "PBEsol relaxation of a clean slab, 2 runs (96 atoms): 15 to 263 s each on 16 vCPUs (AMD EPYC).", "PBEsol single point of a clean slab, with the search for lower states, in the DFT code (96 atoms): 383 s on 16 vCPUs (Intel Xeon).", "PBEsol states of a free atom in the DFT code (1 atoms): 26 s on 8 vCPUs (AMD EPYC).", "PBEsol points that settle a minimum, and its search for lower states, in the DFT code, 9 runs (97 atoms): 32 to 115 s each on one H100.", "PBEsol points that settle a saddle, and its search for lower states, in the DFT code, 11 runs (97 atoms): 39 to 233 s each on one H100.", "PBEsol single points that steer the search in the DFT code, 19 runs (97 atoms): 14 to 26 s each on one H100.", "RPBE relaxation of a bulk metal in the DFT code (1 atoms): 6 s on 8 vCPUs (AMD EPYC).", "RPBE relaxation of a clean slab, 2 runs (96 atoms): 26 to 296 s each on 16 vCPUs (AMD EPYC).", "RPBE single point of a clean slab, with the search for lower states, in the DFT code (96 atoms): 585 s on 16 vCPUs (AMD EPYC).", "RPBE states of a free atom in the DFT code (1 atoms): 30 s on 8 vCPUs (AMD EPYC).", "RPBE points that settle a minimum, and its search for lower states, in the DFT code, 11 runs (97 atoms): 39 to 148 s each on one H100.", "RPBE points that settle a saddle, and its search for lower states, in the DFT code, 13 runs (97 atoms): 38 to 134 s each on one H100.", "search for sites and paths on the learned potential PET-OMat-S v1.0.0, corrected to the DFT points so far, 2 runs (97 atoms): 575 to 799 s each on 16 vCPUs (AMD EPYC, Intel Xeon).", "RPBE single points that steer the search in the DFT code, 9 runs (97 atoms): 12 to 26 s each on one H100.", "search for sites and paths on the learned potential PET-OMat-S v1.0.0, corrected to the DFT points so far, 8 runs (97 atoms): 412 to 611 s each on 8 vCPUs (AMD EPYC, Intel Xeon)."]}